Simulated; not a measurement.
{"formula": "RbEuIrH6", "space_group": "F-43m", "property": "magnetic ground state among collinear orders", "method": {"name": "r²SCAN", "program": "dft", "known_error": "On compounds whose moments are Eu's in our tests, it told rightly whether a magnet has a net moment or is an antiferromagnet in 40 of 65, gave a net moment to 25 of the 51 antiferromagnets, and gave moments to all 6 that have no magnetic order. Its competing phases and elements may have used any of our builds. Put on one zero, their energies agreed within 0.13 meV per atom in nine of ten, but about one magnetic run in fifty ended in another state."}, "notes": ["The moments are spins alone, and a site's is that within a sphere whose radius is about 0.4 of its atom's shortest bond.", "The values with spin–orbit coupling rest on a further run, with no atom moved and the spins started along c. All the others leave it out.", "r²SCAN can make the volume of a compound of divalent Eu 5% too small.", "r²SCAN puts europium's filled 4f states too high, so the real gap may be much wider than r²SCAN's.", "With spin–orbit coupling a gap in r²SCAN is usually too narrow, so it needn't be nearer the real one than the gap without."], "caution": "Some of these results are doubtful; see the notes after them.", "structure": {"cell": {"a": 7.87}, "sites": [["Rb", "4a", 0, 0, 0], ["Eu", "4b", 0.5, 0.5, 0.5], ["Ir", "4c", 0.25, 0.25, 0.25], ["H", "24g", 0.0368, 0.25, 0.25]], "relaxed_in": "r²SCAN", "starting_structure": "a calculated one, made by putting other elements into a structure from the Materials Project or the Crystallography Open Database and relaxing it with the learned potential PET-OMat"}, "values": {"magnetic_order": "ferromagnetic", "kind_of_order_is_decided_in_this_method": true, "net_moment_μB_per_formula_unit": 7.0, "magnetisation_T": 0.67, "site_moments_μB": {"Eu": 6.86}, "with_spin_orbit": {"sizes_of_spin_moments_μB": {"Eu": 6.83}, "net_spin_moment_μB_per_formula_unit": 6.98}, "without_it_on_the_same_k_points": {"sizes_of_spin_moments_μB": {"Eu": 6.86}, "net_spin_moment_μB_per_formula_unit": 7.0}, "list_of_orders": [{"order": "parallel spins", "energy_meV_per_magnetic_atom": 0}, {"order": "spins opposed in half of the Eu–Eu pairs at 5.56 Å", "energy_meV_per_magnetic_atom": 1.4}, {"order": "spins opposed in 2/3 of the Eu–Eu pairs at 5.56 Å", "energy_meV_per_magnetic_atom": 1.9}]}, "ground_state": {"method": "r²SCAN", "program": "dft", "energy_above_hull_meV_per_atom": 10}, "notes_on_the_results": {"notes": ["By their coarse meshes of k-points, the list's energies can be several meV off.", "This is the lowest state found from three collinear starts. The list's distances and energies, per Eu, are from rougher runs with fewer k-points, on the structure relaxed from parallel spins. With the full k-points, and relaxed only where that promised a gain, the best other state lies 1.4 meV per Eu higher."]}}